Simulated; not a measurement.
{"formula": "Al2AmBr8", "space_group": "P2/c", "property": "band gap", "method": {"name": "HSE06, without phonons or spin–orbit coupling, but for the values that name the coupling", "program": "our DFT code", "known_error": "We have no test on such magnets, and in our tests on four magnetic dioxides of actinides HSE06 missed the measured gap by 0.3 eV on average."}, "notes": ["The least direct gap is taken within one spin.", "With americium this gap may depend on the code: in our one test, of its diiodide, VASP's was 0.4 eV narrower than our DFT code's.", "That is with the moments along c, and is only an estimate, since a magnet's band edges may be other states in the two methods.", "Coordinates of k are in the reciprocal axes of the conventional cell.", "The remaining notes are on the crystal's structure and ground state.", "Nearly all the compounds of Am from which the hull is built are copies of like elements' compounds, so a missing competing phase is likelier than usual.", "In our tests against measurement, r²SCAN bound trivalent americium too weakly, by about 0.8 eV for each Am atom, and tetravalent by 0.4. So it can make americium divalent where it really isn't.", "r²SCAN puts the filled 5f levels of americium too high and the empty ones too low, so the real gap may be much wider than r²SCAN's, as it was by 1.5 to 2 eV in our tests of three dioxides.", "r²SCAN+rVV10 can choose the wrong magnetic order, or give one to a crystal that really has none."], "caution": "The crystal's structure or ground state is in some doubt; see the notes after the results.", "structure": {"cell": {"a": 7.124, "b": 7.328, "c": 13.472, "beta": 92.56}, "sites": [["Al", "4g", 0.1756, 0.2459, 0.4141], ["Am", "2e", 0, 0.6642, 0.25], ["Br", "4g", 0.1324, 0.3312, 0.1187], ["Br", "4g", 0.2646, 0.0106, 0.828], ["Br", "4g", 0.2344, 0.172, 0.5796], ["Br", "4g", 0.3509, 0.4965, 0.3679]], "relaxed_in": "r²SCAN+rVV10", "starting_structure": "a guess, made by putting other elements into another crystal's structure, with its cell estimated from like compounds, by learned potentials and a fit to DFT's volumes"}, "values": {"band_gap_eV": 2.6, "gap_type": "indirect", "valence_top_at": "zone-boundary point k = (0.5, 0.5, 0)", "conduction_bottom_at": "Γ", "least_direct_gap_eV": 2.63, "least_direct_gap_at": "Γ", "band_gap_with_spin_orbit_eV": 1.98}, "ground_state": {"method": "r²SCAN+rVV10", "program": "our DFT code", "energy_above_hull_meV_per_atom": 0, "band_gap_eV": 1.33, "band_gap_with_spin_orbit_eV": 0.72, "magnetic_order": "ferromagnetic", "kind_of_order_is_decided_in_this_method": false}, "notes_on_the_results": {"notes": ["Both edges belong to the majority spin.", "The gap with spin–orbit coupling is HSE06's, less the 0.62 eV that the coupling takes from the gap in r²SCAN+rVV10 on this structure.", "The remaining notes are on the crystal's structure and ground state.", "The magnetic order is undecided, since the lowest states are too close to rank with confidence. The spins lie 7.1 Å or more apart and hardly couple, so they would be paramagnetic at all but the lowest temperatures.", "The gap depends on the order: in r²SCAN+rVV10 and on the same k-points, another state, with opposed spins and no net moment, has a gap that is 0.09 eV wider."]}, "run_times": {"this_property": ["Our DFT code, HSE06 single point with band energies (22 atoms, 12 k-points, bands at 6 k-points, spin-polarised): 5.9 min on 32 vCPUs (Intel Xeon)."]}}